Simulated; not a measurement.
{"formula": "NaTmGeO4", "space_group": "Pnma", "property": "band gap", "method": {"name": "HSE06, without phonons or spin–orbit coupling", "program": "our DFT code"}, "notes": ["Real 4f levels can lie within the gap, and absorb light below it.", "Coordinates of k are in the reciprocal axes of the conventional cell.", "The remaining notes are on the crystal's structure and ground state.", "Tm is calculated as trivalent, with its 4f electrons held in the core, so their moment and levels are left out. Its PAW file is pslibrary's, regenerated with an added f projector that was set by agreement with VASP.", "Tm's empty 4f level may really lie below the conduction band, and narrow the gap."], "values": {"band_gap_eV": 5.55, "gap_type": "indirect", "valence_top_at": "zone-boundary point k = (0.5, 0, 0.5)", "conduction_bottom_at": "Γ", "least_direct_gap_eV": 5.67, "least_direct_gap_at": "Γ"}, "structure": {"cell": {"a": 11.272, "b": 6.344, "c": 5.231}, "sites": [["Na", "4a", 0, 0, 0], ["Tm", "4c", 0.2233, 0.25, 0.4951], ["Ge", "4c", 0.4022, 0.25, 0.0535], ["O", "4c", 0.0468, 0.25, 0.3279], ["O", "4c", 0.3888, 0.25, 0.7248], ["O", "8d", 0.1752, 0.5402, 0.7091]], "relaxed_in": "r²SCAN", "starting_structure": "a calculated one from the Materials Project"}, "ground_state": {"method": "r²SCAN", "program": "our DFT code", "energy_above_hull_meV_per_atom": 0, "band_gap_eV": 4.42, "magnetic_order_without_4f_moments": "none"}, "notes_on_the_results": {"on_the_method": {"known_error": "In our tests on crystals other than halides to which it gave 4 to 6 eV, HSE06 missed 14 measured band gaps by 0.4 eV on average, nearly always too narrow, and 28 edges of absorption by as much, either way."}}, "run_times": {"this_property": ["Our DFT code, HSE06 single point with band energies (28 atoms, 18 k-points, bands at 6 k-points): 3.4 min on 16 vCPUs (AMD EPYC)."]}}